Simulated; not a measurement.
{"formula": "B2CS", "space_group": "I-42d", "property": "elastic stiffness", "method": {"name": "r²SCAN, from the stresses under strains of about 1% with the atoms relaxed, at 0 K", "program": "dft", "known_error": "In our tests of r²SCAN on semiconductors and insulators without moments, the bulk modulus was typically 6% from the measured one (167 crystals), and the shear modulus 4%, mostly too high (57)."}, "notes": ["The constants are the independent ones, in Voigt's notation, with x along a and y in the plane of a and b.", "The first three moduli are a polycrystal's, as Hill's means of Reuss's and Voigt's bounds, and they give the sound speeds and the Debye temperature. The hydrostatic bulk modulus is a single crystal's, in the limit of zero pressure. The minimum conductivity is Cahill's estimate of what vibrations alone would carry in the same solid fully disordered, at high temperature, and isn't the crystal's.", "An elastically stable crystal can still have unstable vibrations.", "The remaining notes are on the crystal's structure and ground state.", "The gap in r²SCAN is typically 20 to 30% too narrow, by our tests."], "structure": {"cell": {"a": 4.149, "c": 8.201}, "sites": [["B", "8d", 0.1853, 0.25, 0.125], ["C", "4a", 0, 0, 0], ["S", "4b", 0, 0, 0.5]], "relaxed_in": "r²SCAN", "starting_structure": "a calculated one from the Alexandria database"}, "values": {"bulk_modulus_GPa": 220, "shear_modulus_GPa": 224, "young_modulus_GPa": 502, "poisson_ratio": 0.12, "elastically_stable": true, "elastic_constants_GPa": {"C11": 474, "C12": 72.1, "C13": 98.2, "C33": 494, "C44": 251, "C66": 237}, "density_g_per_cm3": 3.09, "hydrostatic_bulk_modulus_GPa": 219, "bulk_modulus_bounds_GPa": [219, 220], "shear_modulus_bounds_GPa": [223, 226], "universal_anisotropy_index": 0.07, "bulk_over_shear_modulus": 0.98, "young_moduli_along_x_y_z_GPa": [448, 448, 458], "linear_compressibilities_along_x_y_z_per_TPa": [1.58, 1.58, 1.4], "longitudinal_sound_speed_km_per_s": 13.0, "transverse_sound_speed_km_per_s": 8.52, "mean_sound_speed_km_per_s": 9.33, "debye_temperature_K": 1345, "minimum_lattice_thermal_conductivity_W_per_m_K": 3.9}, "ground_state": {"method": "r²SCAN", "program": "dft", "energy_above_hull_meV_per_atom": 75, "magnetic_order": "none"}, "run_times": {"this_property": ["r²SCAN relaxation in a fixed cell for the elastic constants, 4 runs (8 atoms, 245 k-points, 4 steps): 8 to 11 s each on 4 vCPUs, summing to 38 s."]}}